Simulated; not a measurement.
{"what": "The passage of one H₂S molecule from the gas through graphene with a ten-atom hole (two fused rings) whose 8 rim atoms each carry one H.", "series": ["Gases through graphene with a ten-atom hole (two fused rings) whose 8 rim atoms each carry one H (the gas changes)", "H₂S through openings in graphene (the opening changes)", "H₂S through sheets with a ten-atom hole (two fused rings) whose 8 rim atoms each carry one H (the sheet changes)"], "method": "Plane-wave PAW DFT in VASP 6.6.1, with Gaussian smearing of 0.05 eV, and a correction of the energy for the cell's dipole. Structures, and every value that names no other method, are from r²SCAN+rVV10 on a shifted 2×2 k-mesh, at its own lattice constant. Structures, paths and vibrations are on quicker settings (450 eV, coarser grids and softer datasets), and the values under energies are single points at 500 eV. At each minimum and top the next lower total moment was tried too. So was the next higher, if the free guest and the empty sheet have that much, if moments were opposed, or if the gap for turning a spin was under 1.2 eV. Where a low-lying state had two or more unpaired electrons on separate atoms, one start with those opposed was tried as well. The values of HSE06+D3(BJ), rev-vdW-DF2, RPBE+D3(0) are single points at those structures, from r²SCAN+rVV10's lowest spin state and any of another total within 0.4 eV, and not their own minima or saddles. D3 is added by the library dftd3, with no three-body term. Each value under energies includes the change that r²SCAN+rVV10 gave on a shifted 4×4 k-mesh. The periodic cell is neutral, with one guest, and the sheet free-standing, with no substrate or field. Spin is collinear, with no spin–orbit coupling. Energies are static, with no zero-point or thermal terms, except where they say so.", "search": "The learned potential PET-MAD-S 1.6 proposed the structures. It relaxed the gas from 36 random places and turns within the sheet, each at a fixed height and within 3.3 Å of the defect's middle, and from ten above it. From 4 of the lowest of those in which the gas and the sheet stayed whole, it pulled the gas out to both sides, which gave 4 whole ways through. r²SCAN+rVV10 followed the lowest 2 unlike ones from end to end, by our own optimiser: each image was relaxed across the path, with a spring to its proposed place, and the saddles of any highest humps were then converged with no spring. A saddle's order was tested only in the gas's own vibrations. Minima were relaxed in r²SCAN+rVV10 with every atom free and the cell fixed. No way was tried on which the gas comes out in pieces or changes atoms with the sheet, and reactions weren't searched for, so a lower route or minimum may exist.", "lab_check": "This kind missed four of its five marks against measurements, in r²SCAN+rVV10, one of them only for want of two rates. The barriers out of bilayer silica's cage for Ar, Kr and Xe are 1% under, 11% over and 22% over those that we infer from release temperatures on Ru (Zhong et al., Adv. Funct. Mater. 29, 1806583), so their rise from Ar to Xe is 57% too steep. Ten wells on graphene are 19% deeper in all than values scaled from graphite's, and neon's twice as deep. Three wells' heights are within 4%. Of twelve measured limits on rates through perfect sheets, ten are met, and for two we have no rate. We found no measured barrier for a known vacancy, boundary or hole, so those are unchecked.", "known_errors": "The search can miss a lower path or minimum. Eight random cases were searched again, harder and from another seed: seven gave the same within 2 meV, and one a top 16% higher. In cells 1.8 times as large, three cases on graphene and h-BN had tops and wells within 7%. The other functionals are at the main one's lattice constant, so part of their spread is strain. In graphene and h-BN, RPBE gains about 0.8 eV for each Å by which the sheet's bonds lengthen in all, which can be most of a low barrier, and rev-vdW-DF2 a third of that. On the chalcogenides that turns the relaxations' noise into up to 0.01 eV, or all of helium's well. ", "definitions": "Energies count from the free, relaxed gas and the empty sheet, unless they say otherwise. The path runs from above the sheet to below it. A height is that of the gas's centre of mass over the sheet's middle plane, as that lies about the opening. A well is a minimum in which the gas is whole, and none of its atoms lies within 1.2 times their covalent radii's sum of one of the sheet's. A minimum that fails that test counts as bonded, but for a noble gas's. The energy that is simply called the well's is that of the lowest before the path's first hump, or where the faces are alike, of any deeper one after its last, whose mirror image would come first. One within the opening is any between the first and last humps, and can lie outside the sheet. The contacts are the shortest, and the tightest for the atoms' covalent radii, and needn't be whole shells. An element's widening is the mean move, away from the gas and within the sheet's plane, of its atom that is nearest to the gas and any up to 0.3 Å further. A tilt is the angle of the line from its S to the mean of its H from the upward normal.", "doubts": ["Some of these results are doubtful; see the notes after them."], "empty_sheet": {"cell": "C86H8", "lattice_constant_A": 2.456, "faces_are_alike": true, "widest_straight_channel_radius_to_the_nuclei_A": 2.15, "buckling_A": 0.02, "cell_moment_muB": 0, "about": "This is the lowest form that was found from starts near the plain cut. One whose atoms have hopped to other sites could be lower.", "largest_move_as_the_opening_relaxed_A": 0.33}, "free_gas": {"bonds_A": ["S–H 1.340", "S–H 1.340"], "moment_muB": 0}, "energies": {"top_over_the_free_gas_eV": {"r²SCAN+rVV10": 0.35, "HSE06+D3(BJ)": 0.44, "rev-vdW-DF2": 0.27, "RPBE+D3(0)": 0.0}, "well_over_the_free_gas_eV": {"r²SCAN+rVV10": -0.27, "HSE06+D3(BJ)": -0.277, "rev-vdW-DF2": -0.254, "RPBE+D3(0)": -0.305}, "top_over_the_well_eV": {"r²SCAN+rVV10": 0.62, "HSE06+D3(BJ)": 0.71, "rev-vdW-DF2": 0.52, "RPBE+D3(0)": 0.31}}, "agreement": {"top_over_the_free_gas": "The 4 functionals span 0.44 eV (126% of r²SCAN+rVV10's value), and agree on the sign.", "well_over_the_free_gas": "The 4 functionals span 0.051 eV (19% of r²SCAN+rVV10's value), and agree on the sign.", "note": "At the top the sheet's bonds are 0.54 Å longer in all than when it is empty. By a fit across our cases, that alone lowers RPBE+D3(0)'s value by about 0.4 eV, as the sheet isn't at its own lattice constant, so the spread here isn't that of the fully relaxed methods."}, "the_gas's_vibrations_per_cm": {"about": "Harmonic, with the sheet held still, and negative where imaginary. Those under about 100 are within the noise.", "free": [1201, 2704, 2717], "at_the_top": [97, 156, 183, 249, 287, 1202, 2688, 2715], "along_the_path": -76}, "what_zero_point_energy_would_add_to_the_top_eV": 0.059, "rates": {"about": "Passages a second through one opening, from the gas at 1 bar, by harmonic transition-state theory with no tunnelling: the prefactor times exp(−top/kT). The prefactor has the ideal gas's free energy, and its vibrations and zero-point energy, free and at the top, with the sheet held still and soft or imaginary modes taken as at least 50 cm⁻¹. It counts one saddle, however many alike there are, and assumes that the opening is empty, so it's rough, by a factor of ten or more. A method whose rate would exceed that at which the gas arrives at the channel is left out.", "at_25_C": {"the_gas's_entropy_J_per_mol_K": 206, "log10_of_arrivals_per_s": 8.6, "log10_of_the_prefactor_per_s": 4.0, "log10_of_the_rate_per_s": {"r²SCAN+rVV10": -1.9, "HSE06+D3(BJ)": -3.4, "rev-vdW-DF2": -0.6, "RPBE+D3(0)": 4.0}, "spread_in_decades": 7.4}, "at_400_C": {"the_gas's_entropy_J_per_mol_K": 235, "log10_of_arrivals_per_s": 8.4, "log10_of_the_prefactor_per_s": 4.8, "log10_of_the_rate_per_s": {"r²SCAN+rVV10": 2.2, "HSE06+D3(BJ)": 1.5, "rev-vdW-DF2": 2.8, "RPBE+D3(0)": 4.8}, "spread_in_decades": 3.3}}, "well_before_the_top": {"height_A": 2.34, "from_the_axis_A": 0.83, "tilt_degrees": 97, "own_bonds_A": ["S–H 1.343", "S–H 1.343"], "closest_contacts_A": ["H to H 2.61", "H to H 2.65", "H to H 2.77", "S to H 3.02", "S to H 3.13", "H to C 2.85", "S to C 3.69", "S to H 3.32", "S to H 3.33"], "bader_charge_e": 0.02, "largest_move_of_a_sheet_atom_A": 0.39, "cell_moment_muB": 0}, "top_of_the_path": {"height_A": -0.1, "from_the_axis_A": 0.06, "tilt_degrees": 121, "own_bonds_A": ["S–H 1.340", "S–H 1.339"], "closest_contacts_A": ["H to H 2.11", "H to H 2.15", "H to H 2.17", "H to H 2.18", "S to H 2.55", "S to H 2.55", "S to H 2.68", "S to H 2.68", "H to C 2.49", "H to C 2.52"], "bader_charge_e": 0.04, "widening_A": {"H": 0.17, "C": 0.08}, "largest_move_of_a_sheet_atom_A": 1.26, "cell_moment_muB": 0, "energy_of_deforming_the_sheet_alone_eV": 0.31}, "path": {"about": "In r²SCAN+rVV10 on the quicker settings and the coarser mesh, with the smearing's entropy. Here energies count from the first image, in which the gas is already near the sheet, at about -0.06 eV from the free gas. The images include the saddles that were climbed. The others are only roughly relaxed, on springs, and can lie a few per cent over those. Of two humps that mirror each other only one was climbed.", "images_height_A": [3.8, 3.27, 2.73, 2.19, 1.71, 1.35, 0.8, 0.26, -0.1, -0.81, -1.34, -1.83, -2.19, -2.73, -3.26, -3.8], "images_eV": [0.0, -0.04, -0.08, -0.1, -0.07, -0.01, 0.16, 0.36, 0.4, 0.21, 0.01, -0.08, -0.1, -0.08, -0.03, 0.0], "images_tilt_degrees": [150, 149, 146, 138, 136, 141, 140, 129, 121, 91, 73, 59, 45, 41, 41, 38], "saddles": [{"height_A": -0.1, "eV": 0.4}]}, "structures": {"about": "Cartesian positions in Å, from r²SCAN+rVV10, of the guest and then of 30 of the sheet's atoms about its way.", "cell": [[14.736, 8.508, 0.0], [-14.736, 8.508, 0.0], [0.0, 0.0, 14.0]], "empty": ["C 3.09 -1.78 -0.01", "C 3.11 -0.38 -0.01", "C 4.28 0.34 -0.01", "C -4.32 2.49 0.00", "C -3.09 1.78 0.01", "C -1.88 2.50 0.01", "C -1.85 3.88 0.00", "C -0.60 4.61 0.00", "C 0.62 3.96 0.00", "C 3.12 2.51 0.00", "C 4.29 1.79 0.00", "C 1.84 4.62 0.00", "C 3.09 3.90 0.00", "C -3.09 -3.90 0.00", "C -0.62 -3.96 0.00", "C 0.60 -4.61 0.00", "C 1.85 -3.88 0.00", "C 1.88 -2.50 -0.01", "C -4.29 -1.79 0.00", "C -3.12 -2.51 0.00", "C -4.28 -0.34 0.01", "C -3.11 0.38 0.01", "H -0.62 -2.88 0.00", "H -2.19 -1.97 0.01", "H -2.14 -0.12 0.01", "H -0.97 1.91 0.01", "H 0.62 2.88 0.00", "H 2.19 1.97 0.00", "H 2.14 0.12 -0.01", "H 0.97 -1.91 -0.01"], "well_before_the_top": ["S -0.05 -0.78 2.32", "H -0.53 -2.03 2.27", "H 1.21 -1.21 2.14", "C 3.09 -1.79 -0.26", "C 3.11 -0.38 -0.27", "C 4.28 0.34 -0.16", "C -4.32 2.49 0.14", "C -3.09 1.79 0.20", "C -1.89 2.50 0.23", "C -1.85 3.88 0.18", "C -0.60 4.61 0.14", "C 0.62 3.96 0.13", "C 3.12 2.51 -0.04", "C 4.29 1.79 -0.09", "C 1.84 4.62 0.07", "C 3.08 3.90 0.02", "C -3.08 -3.90 -0.01", "C -0.62 -3.95 -0.14", "C 0.60 -4.61 -0.16", "C 1.85 -3.88 -0.21", "C 1.89 -2.50 -0.31", "C -4.29 -1.79 0.08", "C -3.12 -2.51 0.04", "C -4.28 -0.34 0.14", "C -3.11 0.38 0.20", "H -0.62 -2.88 -0.19", "H -2.18 -1.97 0.05", "H -2.15 -0.11 0.25", "H -0.98 1.91 0.28", "H 0.62 2.88 0.16", "H 2.18 1.97 -0.04", "H 2.15 0.12 -0.35", "H 0.98 -1.92 -0.40"], "top_of_the_path": ["S -0.09 0.06 -0.08", "H 1.00 -0.62 0.28", "H 0.16 -0.07 -1.39", "C 3.15 -1.82 -0.84", "C 3.20 -0.40 -0.95", "C 4.32 0.33 -0.60", "C -4.35 2.51 0.50", "C -3.15 1.82 0.82", "C -1.95 2.56 0.93", "C -1.87 3.91 0.60", "C -0.61 4.61 0.42", "C 0.60 3.94 0.30", "C 3.11 2.49 -0.29", "C 4.30 1.78 -0.41", "C 1.82 4.60 0.10", "C 3.07 3.88 -0.09", "C -3.07 -3.88 0.09", "C -0.60 -3.94 -0.30", "C 0.61 -4.61 -0.42", "C 1.87 -3.91 -0.60", "C 1.95 -2.56 -0.95", "C -4.30 -1.78 0.41", "C -3.11 -2.49 0.29", "C -4.32 -0.33 0.60", "C -3.19 0.41 0.93", "H -0.60 -2.86 -0.36", "H -2.18 -1.94 0.34", "H -2.29 -0.11 1.21", "H -1.05 2.04 1.21", "H 0.60 2.86 0.36", "H 2.18 1.95 -0.35", "H 2.31 0.13 -1.26", "H 1.05 -2.06 -1.26"]}, "notes_on_the_results": {"doubts": ["Another proposed path gave no reliable top, and could be lower."]}, "run_times": ["r²SCAN+rVV10 relaxations of the perfect sheet's unit in VASP, at eight lattice constants (2 atoms): 292 s on 8 vCPUs (AMD EPYC).", "starting structures, relaxed by the learned potential PET-MAD-S 1.6, 2 runs (94 atoms): 113 to 251 s each on 4 vCPUs (AMD EPYC).", "r²SCAN+rVV10 relaxation in VASP, with any trials of other spin states, 8 runs (94 to 97 atoms): 1,570 to 12,816 s each on 16 vCPUs (AMD EPYC, Intel Xeon).", "r²SCAN+rVV10 relaxation in VASP, with any trials of other spin states (3 atoms): 152 s on 8 vCPUs (AMD EPYC).", "a search for resting places and paths, by the learned potential PET-MAD-S 1.6 (97 atoms): 891 s on 8 vCPUs (Intel Xeon).", "r²SCAN+rVV10 relaxation of one image across its path, in VASP, 56 runs (97 atoms): 341 to 2,721 s each on 16 vCPUs (AMD EPYC, Intel Xeon).", "r²SCAN+rVV10 search for a saddle in VASP, with the guest's vibrations and any trials of other spin states there (97 atoms): 5,720 s on 16 vCPUs (AMD EPYC).", "r²SCAN+rVV10 search for a saddle in VASP, which didn't settle, 2 runs (97 atoms): 10,686 to 14,481 s each on 16 vCPUs (AMD EPYC).", "single points in VASP, with any trials of other spin states, by r²SCAN+rVV10, rev-vdW-DF2, RPBE+D3(0), 3 runs (94 to 97 atoms): 7,616 to 10,741 s each on 16 vCPUs (AMD EPYC, Intel Xeon).", "single points in VASP, with any trials of other spin states, by r²SCAN+rVV10, HSE06+D3(BJ), 3 runs (94 to 97 atoms): 3,631 to 6,015 s each on 32 vCPUs (AMD EPYC).", "single points in VASP, with any trials of other spin states, by r²SCAN+rVV10 (94 atoms): 2,295 s on 16 vCPUs (Intel Xeon).", "the guest's vibrations by finite differences, in r²SCAN+rVV10, in VASP (3 atoms): 660 s on 8 vCPUs (AMD EPYC).", "single points in VASP, with any trials of other spin states, by r²SCAN+rVV10, rev-vdW-DF2, RPBE+D3(0) (3 atoms): 204 s on 8 vCPUs (AMD EPYC).", "single points in VASP, with any trials of other spin states, by r²SCAN+rVV10, HSE06+D3(BJ) (3 atoms): 150 s on 8 vCPUs (AMD EPYC).", "single points in VASP, with any trials of other spin states, by r²SCAN+rVV10 (3 atoms): 59 s on 8 vCPUs (AMD EPYC)."]}